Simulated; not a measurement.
{"formula": "NbCrIr2", "space_group": "P4/mmm", "property": "altermagnetism and spin splitting", "method": {"name": "r²SCAN", "program": "dft", "known_error": "Its classing of a given order agreed with a second analysis for all 137 antiferromagnets in our tests, so it is as sure as the calculated order and structure."}, "notes": ["The values leave out spin–orbit coupling.", "The remaining notes are on the crystal's structure and ground state.", "r²SCAN puts the magnetic metals Cr, Fe and Co too low in energy beside many of their compounds, so one that has been made can seem unstable, most of all where that element is among its competing phases.", "r²SCAN can give a metal moments that are too large, or that the real one lacks, and can choose the wrong order."], "caution": "The crystal's structure or ground state is in some doubt; see the notes after the results.", "structure": {"cell": {"a": 3.994, "c": 3.726}, "sites": [["Nb", "1a", 0, 0, 0], ["Cr", "1c", 0.5, 0.5, 0], ["Ir", "2e", 0, 0.5, 0.5]], "relaxed_in": "r²SCAN", "starting_structure": "a calculated one from the Alexandria database"}, "values": {"is_altermagnet": false, "largest_spin_moment_within_a_sphere_μB": 2.86}, "ground_state": {"method": "r²SCAN", "program": "dft", "energy_above_hull_meV_per_atom": 25, "magnetic_order": "antiferromagnetic"}, "notes_on_the_results": {"notes": ["In the calculated order, spins are parallel out to 3.73 Å, and opposed in half of the Cr–Cr pairs at 3.99 Å and in half at 5.46 Å. The real crystal's pattern can be another.", "It isn't an altermagnet, since a translation takes one spin's atoms to the other's, which makes the two spins' bands the same at every k-point. None of the orders that were searched is one.", "The remaining notes are on the crystal's structure and ground state.", "In its magnetic order, a distortion strains the crystal by up to 0.4%, which is averaged out in the structure that is given."]}}